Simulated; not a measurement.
{"formula": "Co3Pt5", "space_group": "P4/mmm", "property": "magnetic moments under pressure", "method": {"name": "r²SCAN, from cells of slightly less and more volume with the shape and atoms relaxed, at 0 K", "program": "dft", "known_error": "In our tests of r²SCAN on three strongly magnetic metals, the net moment's fall with pressure was within 12% of the measured one in two of them, but three times too small in YFe₂, and in 29 crystals whose d ln m/d ln V was 1 or more, another meta-GGA found no magnetic order in half, and typically differed by a factor of two in the rest."}, "notes": ["The values leave out spin–orbit coupling.", "The remaining notes are on the crystal's structure and ground state.", "r²SCAN can give a metal moments that are too large, or that the real one lacks, and can choose the wrong order."], "values": {"log_moment_slope_with_log_volume": 0.22, "hydrostatic_bulk_modulus_GPa": 235}, "structure": {"cell": {"a": 2.704, "c": 15.154}, "sites": [["Co", "1a", 0, 0, 0], ["Co", "2h", 0.5, 0.5, 0.3775], ["Pt", "1b", 0, 0, 0.5], ["Pt", "2g", 0, 0, 0.2593], ["Pt", "2h", 0.5, 0.5, 0.1191]], "relaxed_in": "r²SCAN", "starting_structure": "a calculated one from the Alexandria database"}, "ground_state": {"method": "r²SCAN", "program": "dft", "energy_above_hull_meV_per_atom": 0, "magnetic_order": "ferromagnetic"}, "notes_on_the_results": {"notes": ["With 2% less and more volume (steps of 0.02 in ln V), and the shape and atoms relaxed, in the same magnetic order, the pressure changes by +4.94 and −4.46 GPa, which is a bulk modulus of 235 GPa. Each 1% of volume changes a by 0.30% and c by 0.41%.", "The integral of the spin density's size, which is 1.12 μB per atom, changes by −0.52% when squeezed and by +0.37% when stretched, so d ln m/d ln V is 0.22. The net moment changes by −0.033 and +0.019 μB per formula unit."]}, "run_times": {"this_property": ["r²SCAN relaxation in a fixed cell, 5 runs (8 atoms, 784 k-points, spin-polarised): from 16 s (1 step) to 31 s (3 steps) on 16 vCPUs (AMD EPYC), summing to 1.9 min."]}}